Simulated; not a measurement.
{"formula": "InPS4", "space_group": "I-4", "property": "point defect", "of": {"defect": "Zn on In's site"}, "method": {"name": "r²SCAN supercell at one k-point, searched from several starting structures in PBEsol, corrected for its size, and set against HSE06's band edges", "program": "VASP 6.6.1, with our DFT code for the band edges and the permittivity, and pydefect 0.10.1 for the correction", "known_error": "Twenty-four acceptors' levels were 0.26 eV from measured ones on average, and mostly too deep, and localised holes were up to 0.8 eV too deep; formation energies were 0.5 eV off for Schottky and Frenkel pairs, nearly all in halides, and a like calculation of neutral oxygen vacancies was 0.8 eV off."}, "notes": ["Charges from +3 to −1 were calculated, in a supercell of 48 atoms whose images lie 11.5 Å apart. There, at one mean-value k-point, away from Γ, VASP relaxed 19 defect structures with PBEsol, and then, with r²SCAN, the best at each charge that the defect held. A relaxation stops, often at its first step in the second functional, once it is predicted to gain under 4 meV more in the first or 8 meV in the second, and that gain is counted. One that runs out of steps may have up to 50 meV left. The size correction (after Kumagai and Oba) uses a static permittivity of 7.6 to 10.1 by axis.", "The remaining notes are on the crystal's structure and ground state.", "The gap in r²SCAN is typically 20 to 30% too narrow, by our tests."], "caution": "Some of these results are doubtful; see the notes after them.", "values": {"host_band_gap_eV": 3.5, "stable_charges": [1, 0, -1], "transition_levels": [{"charges": "+1/0", "above_valence_band_eV": null, "below_conduction_band_eV": null}, {"charges": "0/-1", "above_valence_band_eV": 0.75, "below_conduction_band_eV": 2.75, "kind": "hole localised at the defect"}], "formation_energy_with_fermi_level_at_valence_band_top_eV": {"+3": 1.59, "+2": 0.98, "+1": 0.81, "0": 1.09, "-1": 1.84}, "formation_energy_with_fermi_level_in_mid_gap_eV": 0.09, "growth_for_these_energies": {"favours_the_defect": "most", "chemical_potentials_from_elements_at_0_K_eV": {"Zn": -1.96, "In": -2.04}, "in_equilibrium_with": ["elemental S", "solid In₄(P₂S₆)₃ from the Materials Project", "solid ZnS from the Materials Project"]}, "unpaired_electrons": {"+1": 0, "0": 1, "-1": 0}, "capture_of_a_carrier": {"charge_before": 0, "captures": "electron", "zero_phonon_line_eV": 2.75, "relaxation_energy_eV": 0.75, "mean_phonon_energy_meV": 34, "huang_rhys_factor": 22.2, "classical_barrier_to_nonradiative_capture_eV": 1.34, "emission_peak_if_radiative_eV": 2.0, "emission_width_at_300_K_eV": 0.49}}, "structure": {"cell": {"a": 5.757, "c": 9.043}, "sites": [["In", "2a", 0, 0, 0], ["P", "2c", 0, 0.5, 0.25], ["S", "8g", 0.1953, 0.2688, 0.3693]], "relaxed_in": "r²SCAN", "starting_structure": "a measured one from the Crystallography Open Database"}, "ground_state": {"method": "r²SCAN", "program": "our DFT code", "energy_above_hull_meV_per_atom": 0, "magnetic_order": "none"}, "notes_on_the_results": {"notes": ["Aligned by the mean electrostatic potential, HSE06's valence-band top lies 0.42 eV below r²SCAN's, and its conduction-band bottom 0.18 eV above r²SCAN's, whose gap is 2.89 eV with the supercell's settings. Unless it is said below, a deep level stays put while those edges move, so its depth changes by that edge's shift.", "The level (+1/0) isn't settled, since if the localised hole comes out too deep, it comes out too near the valence band. The crossing (+1/−1) doesn't depend on that, and lies 0.51 eV above the valence-band top. At the level (0/−1) the hole is localised on a pair of S that were 3.47 Å apart. Its energy is taken from the orbital that it empties, in the distorted cell with that orbital filled, since r²SCAN would spread it out, and moves with the valence-band top from r²SCAN to HSE06.", "At a charge of −1, it has 4 S at 2.36 Å, where In had 4 S at 2.50 Å. At a charge of +1, it has 4 S at 2.29 to 2.58 Å, where In had 4 S at 2.50 Å, and lies 0.4 Å off the site, and one In atom has moved 1.4 Å towards the defect's site, and two S have formed a bond of 2.13 Å. At a charge of 0 the defect has the localised hole. It is shared by two S, which close from 3.47 to 3.10 Å and hold 53% and 34% of its orbital.", "At a charge of +3 it or the atoms near it can rearrange, but the best such structure that was found misses being stable by 0.78 eV where it comes nearest: it has 4 S at 2.29 to 2.56 Å, where In had 4 S at 2.50 Å (of which 1 S is now 3.71 Å away), and lies 1.2 Å off the site, and one S atom has moved 1.8 Å towards the defect's site, and two S have formed a bond of 2.07 Å.", "At a charge of 0 the defect can capture an electron from the conduction-band bottom, which frees 2.75 eV. The atoms then move, by 3.8 amu^½ Å in mass-weighted distance, and give 0.75 eV to phonons, so the emission peaks at 2.00 eV. Of that relaxation, 0.14 eV is the correction for the cell's size, mostly for the ions' polarisation beyond it. The motion and its forces are only those within the cell. By the forces that set off that motion, the phonons' mean energy is 34 meV, and so the Huang–Rhys factor is 22. That makes the band 0.37 eV wide at half its height in the cold, and 0.49 eV at 300 K. The two states' parabolas cross 1.3 eV up, which is the classical barrier to capture without light. Any error in HSE06's gap passes into these energies. Stiff modes rule the phonons' mean energy, so the Huang–Rhys factor is a lower bound. The electron is taken from its band's edge, though by this method it first traps itself in this crystal, by 0.51 eV, which would lower the zero-phonon line by as much. In our tests in GaN, this method's emission peaks were 0.15 to 0.9 eV too low.", "These numbers aren't settled, and are only for information. Counted from the valence-band top, the runs put the level (+1/0) at 0.28 eV.", "With the Fermi level less than 1.66 eV below the conduction-band bottom its energy is below zero, so it would form until it had pushed the Fermi level back.", "The charge 0 is stable by only 0.24 eV, which is within this method's error, so it may not be stable at all. This Zn has no valence electron left to give once the defect's charge is −1, so at +1 the further holes are on the host's atoms. Only the nearest neighbours are listed, so longer bonds may be left out. HSE06 often makes so wide a gap too narrow, by a few tenths of an eV or, in the widest, by over 2 eV, so levels may lie further from one edge or both than is given, and one just inside the true gap may be missed. The edges' error also passes into the formation energies of charged states, and of those with a shallow or localised carrier.", "The remaining notes are on the crystal's structure and ground state.", "Learned potentials relaxed some other structures of this formula and put them higher, and DFT didn't calculate them, so one may still be lower."]}, "run_times": {"this_property": ["Our DFT code, r²SCAN single point (6 atoms, 4×4×4 k-mesh): 6 s on 4 vCPUs (AMD EPYC).", "Our DFT code, HSE06 single point with band energies (6 atoms, 4×4×4 k-mesh, bands at 1 k-point): 15 s on 16 vCPUs (AMD EPYC).", "Our DFT code, r²SCAN single point with band energies (6 atoms, 5×5×5 k-mesh, bands at 4 k-points): 7 s on 4 vCPUs (AMD EPYC).", "Our DFT code, r²SCAN DFPT Γ-point phonons, permittivity and Born charges with their ground state (6 atoms, 5×5×5 k-mesh, further k-points of its own for the field's response): 17 s on 16 vCPUs (AMD EPYC).", "pydefect, finite-size charge corrections, 25 runs: 2 s each on 4 vCPUs (AMD EPYC), summing to 50 s.", "Its runs, timed or not, include those on the perfect crystal, and any on an element, but not those behind its hull of competing phases."]}}